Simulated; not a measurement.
{"formula": "Hf3Ga", "space_group": "Pm-3m", "property": "relaxed structure and formation energy", "method": {"name": "r²SCAN", "program": "dft", "known_error": "On alloys and other crystals with few anions or none in our tests, it missed measured formation enthalpies by 0.05 eV per atom and volumes by 1.5% on average. Its competing phases and elements may have used any of our builds. Put on one zero, their energies agreed within 0.13 meV per atom in nine of ten, but about one magnetic run in fifty ended in another state."}, "notes": ["A learned potential took the relaxation's first steps, and DFT finished it. No distortion of lower symmetry was looked for, except any that an order of spins or orbitals brings, so the crystal may be unstable against one.", "The values with spin–orbit coupling rest on a further run, with no atom moved. All the others leave it out.", "The hull is built from a list of measured and predicted phases of these elements, in the same method. Most of those were relaxed by a learned potential and then loosely by DFT, which in a few left the potential's cell as it was.", "In our tests the cohesive energies of 22 transition metals missed by 0.4 eV per atom on average, and a compound carries its elements' errors in proportion.", "The states at the Fermi level are averaged over about 0.1 eV.", "The formation energy is relative to hcp Hf and α-Ga."], "structure": {"cell": {"a": 4.293}, "sites": [["Hf", "3c", 0, 0.5, 0.5], ["Ga", "1a", 0, 0, 0]], "relaxed_in": "r²SCAN", "before_relaxation": {"source": "a calculated one from the Alexandria database", "space_group": "Pm-3m", "cell": {"a": 4.315}, "sites": [["Hf", "3c", 0, 0.5, 0.5], ["Ga", "1a", 0, 0, 0]]}}, "values": {"formation_energy_eV_per_atom": -0.257, "energy_above_hull_meV_per_atom": 92, "cohesive_energy_eV_per_atom": 5.74, "band_gap_eV": 0.0, "states_at_fermi_level_per_eV_per_atom": 0.73, "unenhanced_sommerfeld_coefficient_mJ_per_K2_per_mol_of_atoms": 1.71, "density_g_per_cm3": 12.71, "volume_Å3_per_atom": 19.77, "magnetic_order": "none", "formation_energy_with_spin_orbit_eV_per_atom": -0.253, "band_gap_with_spin_orbit_eV": 0.0, "states_at_fermi_level_with_spin_orbit_per_eV_per_atom": 0.75, "dimensions_of_bonding": 3, "is_polar": false, "nearest_neighbours_Å": {"Hf–Ga": 3.04, "Hf–Hf": 3.04}, "neighbours": {"Hf": "8 Hf at 3.04 Å and 4 Ga at 3.04 Å [cuboctahedron]", "Ga": "12 Hf at 3.04 Å [cuboctahedron]"}, "lowest_mixture_of_other_formulas": [{"formula": "Hf2Ga", "space_group": "I4/mcm", "share_of_atoms": 0.75, "formation_energy_eV_per_atom": -0.466, "structure_is_from": "the Materials Project"}, {"formula": "Hf", "share_of_atoms": 0.25}], "energy_above_that_mixture_meV_per_atom": 92}, "notes_on_the_results": {"notes": ["Another structure of this formula, one from the Materials Project in space group I4/mmm, lies 9 meV per atom above the crystal.", "No lower state came from starting with parallel or opposed spins. The first, coarse run had moments, which died in the relaxation."]}, "run_times": {"relaxation_and_ground_state": ["The learned potential PET-MAD, first guess at the structure, which DFT may not use (4 atoms): 12 s on 4 vCPUs (Intel Xeon).", "r²SCAN single point, 14 runs: from 4 s (4 atoms, 500 k-points, light settings) to 20 s (8 atoms, 216 k-points, spin-polarised, light settings) on 4 vCPUs, summing to 2.1 min.", "r²SCAN relaxation, 3 runs (4 atoms, 4 steps): from 8 s to 18 s (both of those: 500 k-points, spin-polarised) on 4 vCPUs, summing to 37 s.", "r²SCAN single point with band energies (4 atoms, 9×9×9 k-mesh, bands at 118 k-points): 14 s on 4 vCPUs (Intel Xeon).", "r²SCAN single point with density of states (4 atoms, 2,048 k-points): 8 s on 4 vCPUs (Intel Xeon).", "r²SCAN+SOC single point with density of states (4 atoms, 2,048 k-points): 12 s on 16 vCPUs (Intel Xeon).", "Together these used 16 vCPU-minutes."]}}